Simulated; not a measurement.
{"formula": "CeOBr2", "space_group": "P6_3/mmc", "property": "orbital make-up of the electronic states", "method": {"name": "r²SCAN+rVV10, with Löwdin's projections of the states", "program": "our DFT code", "known_error": "In our tests on 61 crystals, our DFT code and VASP agreed within 0.05 eV on a centre and 1 point on a share nine times in ten, but another choice of orbitals often changes a share by 10 to 60% of itself, and typically moves a centre by 0.1 eV, or by 0.3 for an early metal's d and 0.7 for a metal's p."}, "notes": ["Our DFT code projects the states on free atoms' orbitals, made orthogonal by Löwdin's method, and our own script averages over energy, so counts and shares are approximate.", "A shell's centre is the mean energy of the middle 80% of its filled states, over all its element's atoms, and its marks are the means around their 10% and 90% points. Its count includes its share of the bonds, so a formally empty shell has one too.", "What a shell has below the lowest energy that is counted, as in the 2s bands of N, O and F, is left out, so its count can be short.", "Energies are from the valence-band top, and states are counted down to −12 eV. A shell may have gaps between its marks, so its centre is a mean and needn't be a level. Weight in a distant band can pull a mark far out, and the centre too.", "The shares of the highest filled and the lowest empty state are means over any states that are degenerate with them. Those within 0.3 eV can differ, since a flatter band nearby can outweigh that state.", "The rest of the states lies in shells that aren't named, such as most elements' outer s, or in no orbital, as between the atoms. Most metals' empty p shells aren't projected on, so their neighbours' counts and shares take in part of that weight.", "The d shell of Ce is wide enough to take in part of the neighbours' states, so its weight in the filled states can be too high.", "These states are calculated without spin–orbit coupling, which would split Br 4p and Ce 4f."], "caution": "The crystal's structure or ground state is in some doubt; see the notes after the results.", "values": {"filled_shells": {"Ce 5d": {"electrons_per_atom": 1.5, "centre_eV": -2.93, "lower_mark_eV": -4.1, "upper_mark_eV": -1.2}, "Ce 4f": {"electrons_per_atom": 0.9, "centre_eV": -1.54, "lower_mark_eV": -3.3, "upper_mark_eV": -0.6}, "O 2p": {"electrons_per_atom": 4.5, "centre_eV": -2.79, "lower_mark_eV": -4.0, "upper_mark_eV": -0.8}, "Br 4p": {"electrons_per_atom": 5.2, "centre_eV": -1.51, "lower_mark_eV": -3.0, "upper_mark_eV": -0.5}}, "shares_within_0.3_eV_of_the_valence_band_top_percent": {"Br 4p": 80, "O 2p": 14, "Ce 4f": 4, "Ce 5d": 1, "the rest": 1}, "shares_within_0.3_eV_of_the_conduction_band_bottom_percent": {"Ce 4f": 96, "Br 4p": 3, "Ce 5d": 1}, "shares_of_the_highest_filled_state_percent": {"Br 4p": 74, "O 2p": 25, "the rest": 1}, "shares_of_the_lowest_empty_state_percent": {"Ce 4f": 96, "Ce 5d": 2, "Br 4p": 1}}, "structure": {"cell": {"a": 3.865, "c": 14.518}, "sites": [["Ce", "2b", 0, 0, 0.25], ["O", "2c", "1/3", "2/3", 0.25], ["Br", "4f", "1/3", "2/3", 0.6056]], "relaxed_in": "r²SCAN+rVV10", "starting_structure": "a calculated one, made by putting other elements into a structure from the Materials Project or the Crystallography Open Database and relaxing it with the learned potential PET-OMat"}, "ground_state": {"method": "r²SCAN+rVV10", "program": "our DFT code", "energy_above_hull_meV_per_atom": 5, "magnetic_order": "none"}, "notes_on_the_results": {"notes": ["The remaining notes are on the crystal's structure and ground state.", "The crystal lies 5 meV per atom above another structure of this formula, one built by analogy with a form of CeBr₂Cl, in space group P2_1/m.", "At its size, the gap in r²SCAN+rVV10 is typically 20 to 40% too narrow, by our tests, and can be under half the real one."]}, "run_times": {"this_property": ["Our DFT code, r²SCAN+rVV10 single point with density of states (8 atoms, 192 k-points, 1,156-point k-mesh for the density of states): 8 s on 16 vCPUs (Intel Xeon)."]}}